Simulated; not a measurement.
{"formula": "Y2Hf2O5Se2", "space_group": "I4/mmm", "property": "electronic permittivity and Born charges", "method": {"name": "HSE06 perturbation theory, with the ions held, on the structure from r²SCAN", "program": "dft", "known_error": "In our tests of HSE06 on 19 crystals without moments, the electronic permittivity was typically 2% from the measured one, and at worst 35% too low."}, "notes": ["The indices and the reflectance, at normal incidence, hold well below the gap and above the vibrations, and the polarisability is by Clausius and Mossotti's relation. A single permittivity is a mean over directions, and the single index and the reflectance follow from the mean electronic permittivity. The principal indices are listed lowest first, and the birefringence is their spread.", "Tensors have x along a and y in the plane of a and b, and a Born tensor is that of the atom at its site's listed position, with a row for each direction of the field. An element's sites are numbered in the structure's order.", "The structure's stability wasn't tested in HSE06.", "The values leave out spin–orbit coupling.", "The remaining notes are on the crystal's structure and ground state.", "The gap in r²SCAN is typically 20 to 30% too narrow, by our tests.", "With spin–orbit coupling a gap in r²SCAN is usually too narrow, so it needn't be nearer the real one than the gap without."], "caution": "Some of these results are doubtful; see the notes after them.", "structure": {"cell": {"a": 3.944, "c": 24.362}, "sites": [["Y", "4e", 0, 0, 0.3343], ["Hf", "4e", 0, 0, 0.0796], ["O", "2a", 0, 0, 0], ["O", "8g", 0, 0.5, 0.1031], ["Se", "4e", 0, 0, 0.2065]], "relaxed_in": "r²SCAN", "starting_structure": "a calculated one, made by putting other elements into a structure from the Materials Project or the Crystallography Open Database and relaxing it with the learned potential PET-OMat"}, "values": {"electronic_permittivity": 4.99, "refractive_index": 2.23, "principal_refractive_indices": [2.166, 2.268, 2.268], "birefringence": 0.102, "reflectance_below_the_gap": 0.146, "electronic_polarisability_Å3_per_formula_unit": 25.8, "electronic_permittivity_tensor": [[5.15, 0, 0], [0, 5.15, 0], [0, 0, 4.69]], "born_charges_e": [{"site": "Y", "mean": 3.61, "tensor": [[3.98, 0, 0], [0, 3.98, 0], [0, 0, 2.86]]}, {"site": "Hf", "mean": 5.51, "tensor": [[4.98, 0, 0], [0, 4.98, 0], [0, 0, 6.57]]}, {"site": "O1", "mean": -3.0, "tensor": [[-0.94, 0, 0], [0, -0.94, 0], [0, 0, -7.11]]}, {"site": "O2", "mean": -2.73, "tensor": [[-1.92, 0, 0], [0, -4.18, 0], [0, 0, -2.09]]}, {"site": "Se", "mean": -2.16, "tensor": [[-2.39, 0, 0], [0, -2.39, 0], [0, 0, -1.7]]}]}, "ground_state": {"method": "r²SCAN", "program": "dft", "energy_above_hull_meV_per_atom": 35, "magnetic_order": "none"}, "notes_on_the_results": {"notes": ["Those differ slightly, which adds to the error of any difference between the runs, and can by itself fail a check.", "The field's k-mesh was a little too coarse. So HSE06's response is corrected by two thirds of the change that r²SCAN shows from that mesh to a converged one, since HSE06's electronic permittivity changed by about that share in our tests. Uncorrected, the mean electronic permittivity is 4.93."]}, "run_times": {"this_property": ["HSE06 single point (11 atoms, 25 k-points): 7 s on 16 vCPUs (AMD EPYC).", "HSE06 DFPT permittivity and Born charges with their ground state (11 atoms, 25 k-points): 5.2 min on 16 vCPUs (AMD EPYC).", "r²SCAN DFPT permittivity and Born charges with their ground state (11 atoms, 25 k-points): 87 s on 4 vCPUs (AMD EPYC).", "r²SCAN DFPT permittivity and Born charges with their ground state (11 atoms, 100 k-points, further k-points of its own for the field's response): 57 s on 4 vCPUs (Intel Xeon 6975P-C).", "Together these used 94 vCPU-minutes."]}}